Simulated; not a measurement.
{"formula": "ZnMn2SnO6", "space_group": "R3", "property": "lattice thermal conductivity", "of": {"temperature_K": 300}, "method": {"name": "the phonons' Boltzmann equation with three-phonon, four-phonon and isotope scattering but none by spins, and wave-like tunnelling between branches, on forces from r²SCAN+U", "program": "The DFT code, phono3py 4.13 and FourPhonon 1.3, with our own scripts for the force constants", "known_error": "In our test of r²SCAN near 300 K on 44 crystals that are bonded in three dimensions, it lay typically 13% above single crystals' measured values and 50% above polycrystals', and one in ten was off by a factor of 2. None of those was a metal or a magnet, or held hydrogen."}, "notes": ["The crystal is taken as perfectly ordered, and any mixing of its elements on one kind of site, as in a solid solution, would usually lower the conductivity, and greatly if their masses differ widely.", "The conductivity is a mean over directions, for the perfect lattice as it is at 0 K, whether or not that survives to this temperature.", "The force constants were fitted to the forces in 142 randomly displaced supercells, with Born charges found by perturbation theory with PBEsol+U, on the crystal as relaxed in that, with a U of 3.9 eV on Mn.", "The forces are those of the ferromagnetic state that was calculated, at 0 K. Heat that the spins carry is left out, and so is their scattering of phonons. That scattering would lower the lattice's part, above all where the spins are disordered. In our test at 300 K, MnF₂, MnO and MnTe, and NiO and Fe₂O₃ with a U, came out at 0.7 to 1.4 times their measured conductivities, but Cr₂O₃ at 3.4 times.", "The strongest bonds set the cubic forces' share, which says little of a loosely held atom.", "The carriers' medians are weighted by the heat that each mode carries, and that of the free path needn't be the product of the other two. These medians follow whichever modes still carry the heat, so more scattering can raise them.", "Branches are counted from the lowest at each wavevector.", "The phonons' mesh has 1,089 wavevectors, and a listed mode's share of the heat is that of all its equivalent wavevectors together. The modes nearest Γ also stand for the longer waves that the mesh misses, so their shares, and those of the lowest frequencies, depend on the mesh.", "Tunnelling between branches is in the conductivity, and is left out of the shares of the heat and of the medians.", "An element's sites are numbered in the order in which the structure lists them.", "The heat capacity and the diffusivity too are the vibrations' alone.", "Wavevectors q are in the reciprocal axes of the conventional cell.", "The values leave out spin–orbit coupling.", "The remaining notes are on the crystal's structure and ground state.", "In our tests on oxides, the gap in r²SCAN with a U missed measured ones by 0.5 eV on average, and was about as often too wide as too narrow.", "r²SCAN+U can choose the wrong magnetic order, or give one to a crystal that really has none."], "values": {"conductivity_W_per_m_K": 5.8, "conductivity_by_axis_W_per_m_K": {"a": 6.4, "b": 6.4, "c": 4.7}, "isotopically_pure_conductivity_W_per_m_K": 5.9, "conductivity_in_100_nm_grains_W_per_m_K": 3.6, "conductivity_by_axis_within_one_100_nm_grain_W_per_m_K": {"a": 4.0, "b": 4.0, "c": 2.9}, "frequency_below_which_heat_is_carried_in_100_nm_grains_cm-1": {"50%": 81, "90%": 186}, "percent_of_heat_by_the_lowest_three_branches_in_100_nm_grains": 81, "lattice_thermal_diffusivity_mm2_per_s": 2.0, "isochoric_heat_capacity_MJ_per_m3_K": 2.96, "heat_carriers": {"median_free_path_nm": 47, "median_speed_km_per_s": 3.4, "median_lifetime_ps": 11, "percent_of_heat_capacity_that_carries_half_the_heat": 0.46}, "frequency_below_which_heat_is_carried_cm-1": {"50%": 61, "90%": 141}, "percent_of_heat_by_frequency_cm-1": {"0 to 50": 43, "50 to 75": 20, "75 to 100": 20, "100 to 125": 5, "125 to 150": 2, "150 to 175": 3, "175 to 200": 2, "200 to 225": 1, "over 225": 4}, "percent_of_heat_by_branch": {"1": 18, "2": 44, "3": 26, "4": 2, "5": 1, "6": 2, "7 to 30": 7}, "modes_that_carry_the_most_heat": [{"branch": 3, "at": "q = (1/11, 0, 0)", "equivalent_wavevectors": 6, "frequency_cm-1": 48, "speed_km_per_s": 7.0, "lifetime_ps": 34, "percent_of_heat": 10.2}, {"branch": 2, "at": "q = (1/11, 0, 0)", "equivalent_wavevectors": 6, "frequency_cm-1": 25, "speed_km_per_s": 3.7, "lifetime_ps": 86, "percent_of_heat": 7.1}, {"branch": 2, "at": "q = (1/11, 0, 1/3)", "equivalent_wavevectors": 6, "frequency_cm-1": 38, "speed_km_per_s": 3.6, "lifetime_ps": 62, "percent_of_heat": 4.9}, {"branch": 2, "at": "q = (0, 1/11, 1/3)", "equivalent_wavevectors": 6, "frequency_cm-1": 38, "speed_km_per_s": 3.6, "lifetime_ps": 56, "percent_of_heat": 4.5}, {"branch": 3, "at": "q = (0, 0, 1/3)", "equivalent_wavevectors": 2, "frequency_cm-1": 49, "speed_km_per_s": 6.0, "lifetime_ps": 34, "percent_of_heat": 3.4}, {"branch": 2, "at": "q = (1/11, 1/11, 0)", "equivalent_wavevectors": 6, "frequency_cm-1": 44, "speed_km_per_s": 3.6, "lifetime_ps": 35, "percent_of_heat": 2.2}, {"branch": 3, "at": "q = (1/11, 1/11, 0)", "equivalent_wavevectors": 6, "frequency_cm-1": 82, "speed_km_per_s": 6.4, "lifetime_ps": 9.6, "percent_of_heat": 2.0}, {"branch": 3, "at": "q = (1/11, 0, 1/3)", "equivalent_wavevectors": 6, "frequency_cm-1": 65, "speed_km_per_s": 6.0, "lifetime_ps": 8.7, "percent_of_heat": 1.9}], "heat_capacity_weighted_anharmonic_linewidth_percent_of_frequency": 2.1, "cubic_forces_at_classical_thermal_displacements_percent_of_harmonic": 15, "four_phonon_percent_of_heat_carrying_phonons_scattering": 10, "tunnelling_percent_of_conductivity": 5}, "structure": {"cell": {"a": 5.172, "c": 14.081}, "sites": [["Zn", "3a", 0, 0, 0], ["Mn", "3a", 0, 0, 0.2112], ["Mn", "3a", 0, 0, 0.7251], ["Sn", "3a", 0, 0, 0.5186], ["O", "9b", 0.0356, 0.6971, 0.2818], ["O", "9b", 0.0405, 0.376, 0.7905]], "relaxed_in": "r²SCAN+U (U = 1.7 eV on Mn)", "starting_structure": "a calculated one from the Alexandria database"}, "ground_state": {"method": "r²SCAN+U", "program": "dft", "energy_above_hull_meV_per_atom": 88, "magnetic_order": "ferromagnetic"}, "notes_on_the_results": {"notes": ["The conductivity would be 10% higher without four-phonon scattering, and unchanged in the relaxation-time approximation.", "Our own correction for the longest sound waves, which phono3py's mesh samples poorly, gives 15% of the conductivity.", "The grains' walls are taken to scatter every phonon. The conductivity in grains includes 0.28 W/(m K) of tunnelling, which was calculated again with the walls' scattering added to the modes' widths. The values by axis within one grain include tunnelling.", "Tunnelling isn't calculated again for the mean values without four-phonon scattering and with one isotope of each element, but is held at 0.28 W/(m K).", "By the fitted force constants, the lowest optical mode at Γ is 127 cm⁻¹, moving the atoms mostly along c, with 70% of its kinetic energy on Zn, 15% on Mn (14% on Mn2) and 14% on Sn; and the lowest mode of the waves that double the cell, at q = (0, 0, 3/2), is 77 cm⁻¹, moving the atoms mostly perpendicular to c, with 44% of its kinetic energy on Sn, 24% on O (14% on O2 and 10% on O1) and 22% on Mn (16% on Mn1). A mode can be low because its atoms are heavy, so these shares needn't show which atom is held most loosely.", "A separate calculation of its harmonic spectrum, by frozen waves, found no imaginary mode at its own wavevectors."]}, "run_times": {"this_property": ["Drawing of randomly displaced supercells: 2 s on 4 vCPUs (AMD EPYC).", "r²SCAN+U single point, 146 runs (spin-polarised): from 10 s (30 atoms, 18 k-points) to 58 s (50 atoms, 40 k-points) on 16 vCPUs, summing to 44 min.", "PBEsol+U single point, 3 runs (10 atoms, spin-polarised): from 10 s (98 k-points) to 30 s (8×8×8 k-mesh) on 4 vCPUs (AMD EPYC), summing to 60 s.", "PBEsol+U relaxation (10 atoms, 196 k-points, spin-polarised, 6 steps): 12 s on 16 vCPUs (AMD EPYC).", "PBEsol+U single point with band energies (10 atoms, 7×7×7 k-mesh, bands at 249 k-points, spin-polarised): 21 s on 16 vCPUs (AMD EPYC).", "PBEsol+U single point with band energies, 2 runs (10 atoms, 7×7×7 k-mesh, spin-polarised): 22 s (bands at 15 k-points) and 25 s (bands at 38 k-points) on 4 vCPUs (AMD EPYC).", "PBEsol+U DFPT permittivity and Born charges with their ground state (10 atoms, 7×7×7 k-mesh, further k-points of its own for the field's response, spin-polarised): 52 s on 16 vCPUs (AMD EPYC).", "phono3py and FourPhonon, phonon Boltzmann transport with three-phonon scattering and randomly sampled four-phonon processes, after a fit of force constants to given forces (10 atoms, 1,089 three-phonon q-points): 6.3 min on 16 vCPUs (AMD EPYC).", "Together these used 14 vCPU-hours."]}}